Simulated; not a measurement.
{"series": "Core levels after adsorption of compounds of Ta on bare NiSi(010), in the setting Pnma, whose b is the shortest axis", "what_changes": "the ligands", "about": "These values are gathered from the members' own records, and the series may have further members that aren't given here. A pair of members is compared in the methods that have both. The methods disagree on it if two put it in opposite orders, each by more than any stated margin, and it's otherwise too close to tell if one is within that margin. Signs are counted likewise. A percentage is null where the mean size is within the margin. Agreement between methods doesn't show that they're right.", "quantities": [{"quantity": "Ta 4f7/2 binding energy from the Fermi level, in eV", "methods_and_checks": ["Plane-wave PAW DFT in VASP 6.6.1, as the difference of total energies with and without a core hole, corrected on a surface for the hole's periodic images. Each functional takes the same structure, which r²SCAN+rVV10 in our DFT code relaxed, mostly from a learned potential's proposal. Each element's binding energies are tied to one measured line, so the functionals' agreement on their size shows little, and it's their changes between members that test them. The runs have a frozen core, and on our test molecules r²SCAN's 2p shifts of Al, Si, P and S were on average 6 to 7% larger than all-electron PySCF's, by up to 0.6 eV, and some metals' were off by as large a share or more. A small shift whose initial- and final-state parts nearly cancel can be off by a larger one. A member with unlike atoms of an element gives the sort that its note names. Unless the quantity names an element, that atom can be of another element from one member to the next, as the one that binds comes first. Outside metals each face has its own zero, its vacuum level, so a change of binding energy between faces includes that of their potentials, and spectra wouldn't show it as it stands. Members can differ in their site and coverage, and their own records have the known errors."], "members": [{"member": "TaF5", "note": "4f7/2 of Ta in TaF5, bonded to 5 F, and to Ni of the surface; its own record has a doubt; its sort is unchecked against measurements", "r²SCAN": 26.37, "RPBE": 26.03, "PBEsol": 25.94}, {"member": "TaCl5", "note": "4f7/2 of Ta in TaCl5, bonded to 5 Cl, and to 2 Ni and Si of the surface; its sort is unchecked against measurements", "r²SCAN": 25.0, "RPBE": 24.7, "PBEsol": 24.63}, {"member": "Ta(NMe2)5", "note": "4f7/2 of Ta in Ta(NMe2)5, bonded to 5 N; its sort is unchecked against measurements", "r²SCAN": 25.15, "RPBE": 24.86, "PBEsol": 24.75}, {"member": "Ta(NtBu)(NEt2)3", "note": "4f7/2 of Ta in Ta(NtBu)(NEt2)3, bonded to 4 N; its sort is unchecked against measurements", "r²SCAN": 24.4, "RPBE": 24.16, "PBEsol": 24.04}], "agreement": {"margin": 0.1, "all methods": {"on_each_member's_sign": {"agree": 4, "disagree": 0}, "on_each_pair's_order": {"agree": 6, "disagree": 0}}, "RPBE against r²SCAN": {"on_each_member's_sign": {"agree": 4, "disagree": 0}, "on_each_pair's_order": {"agree": 6, "disagree": 0}, "mean_difference": -0.292, "mean_absolute_difference_as_percent_of_the_mean_size": 1.2, "mean_absolute_difference_in_changes_between_members_as_percent_of_their_mean_size": 5.1}, "PBEsol against r²SCAN": {"on_each_member's_sign": {"agree": 4, "disagree": 0}, "on_each_pair's_order": {"agree": 6, "disagree": 0}, "mean_difference": -0.39, "mean_absolute_difference_as_percent_of_the_mean_size": 1.5, "mean_absolute_difference_in_changes_between_members_as_percent_of_their_mean_size": 4.0}}}, {"quantity": "shift of the named atom's line from the free molecule's, in eV", "methods_and_checks": ["Plane-wave PAW DFT in VASP 6.6.1, as the difference of total energies with and without a core hole, corrected on a surface for the hole's periodic images. Each functional takes the same structure, which r²SCAN+rVV10 in our DFT code relaxed, mostly from a learned potential's proposal. Each element's binding energies are tied to one measured line, so the functionals' agreement on their size shows little, and it's their changes between members that test them. The runs have a frozen core, and on our test molecules r²SCAN's 2p shifts of Al, Si, P and S were on average 6 to 7% larger than all-electron PySCF's, by up to 0.6 eV, and some metals' were off by as large a share or more. A small shift whose initial- and final-state parts nearly cancel can be off by a larger one. A member with unlike atoms of an element gives the sort that its note names. Unless the quantity names an element, that atom can be of another element from one member to the next, as the one that binds comes first. Outside metals each face has its own zero, its vacuum level, so a change of binding energy between faces includes that of their potentials, and spectra wouldn't show it as it stands. Members can differ in their site and coverage, and their own records have the known errors."], "members": [{"member": "TaF5", "note": "4f7/2 of Ta in TaF5, bonded to 5 F, and to Ni of the surface; counted from free TaF5's Ta bonded to 5 F; its own record has a doubt; its sort is unchecked against measurements", "r²SCAN": -4.89, "RPBE": -4.76, "PBEsol": -4.66}, {"member": "TaCl5", "note": "4f7/2 of Ta in TaCl5, bonded to 5 Cl, and to 2 Ni and Si of the surface; counted from free TaCl5's Ta bonded to 5 Cl; its sort is unchecked against measurements", "r²SCAN": -4.13, "RPBE": -4.07, "PBEsol": -3.89}, {"member": "Ta(NMe2)5", "note": "4f7/2 of Ta in Ta(NMe2)5, bonded to 5 N; counted from free Ta(NMe2)5's Ta bonded to 5 N; its sort is unchecked against measurements", "r²SCAN": 0.5, "RPBE": 0.39, "PBEsol": 0.58}, {"member": "Ta(NtBu)(NEt2)3", "note": "4f7/2 of Ta in Ta(NtBu)(NEt2)3, bonded to 4 N; counted from free Ta(NtBu)(NEt2)3's Ta bonded to 4 N; its sort is unchecked against measurements", "r²SCAN": 0.29, "RPBE": 0.22, "PBEsol": 0.32}], "agreement": {"margin": 0.1, "all methods": {"on_each_member's_sign": {"agree": 4, "disagree": 0}, "on_each_pair's_order": {"agree": 6, "disagree": 0}}, "RPBE against r²SCAN": {"on_each_member's_sign": {"agree": 4, "disagree": 0}, "on_each_pair's_order": {"agree": 6, "disagree": 0}, "mean_difference": 0.0025, "mean_absolute_difference_as_percent_of_the_mean_size": 3.8, "mean_absolute_difference_in_changes_between_members_as_percent_of_their_mean_size": 4.1}, "PBEsol against r²SCAN": {"on_each_member's_sign": {"agree": 4, "disagree": 0}, "on_each_pair's_order": {"agree": 6, "disagree": 0}, "mean_difference": 0.145, "mean_absolute_difference_as_percent_of_the_mean_size": 5.9, "mean_absolute_difference_in_changes_between_members_as_percent_of_their_mean_size": 3.8}}}, {"quantity": "shift from the substrate's own line, of a surface atom that the species has changed, in eV", "methods_and_checks": ["Plane-wave PAW DFT in VASP 6.6.1, as the difference of total energies with and without a core hole, corrected on a surface for the hole's periodic images. Each functional takes the same structure, which r²SCAN+rVV10 in our DFT code relaxed, mostly from a learned potential's proposal. Each element's binding energies are tied to one measured line, so the functionals' agreement on their size shows little, and it's their changes between members that test them. The runs have a frozen core, and on our test molecules r²SCAN's 2p shifts of Al, Si, P and S were on average 6 to 7% larger than all-electron PySCF's, by up to 0.6 eV, and some metals' were off by as large a share or more. A small shift whose initial- and final-state parts nearly cancel can be off by a larger one. A member with unlike atoms of an element gives the sort that its note names. Unless the quantity names an element, that atom can be of another element from one member to the next, as the one that binds comes first. Outside metals each face has its own zero, its vacuum level, so a change of binding energy between faces includes that of their potentials, and spectra wouldn't show it as it stands. Members can differ in their site and coverage, and their own records have the known errors."], "members": [{"member": "TaF5", "note": "2p3/2 of surface Ni bonded to 5 Si, and to F of the species; its own record has a doubt; its sort is unchecked against measurements", "r²SCAN": -1.02, "RPBE": -0.99, "PBEsol": -0.97}, {"member": "TaCl5", "note": "2p3/2 of surface Ni bonded to 4 Si, and to Cl and Ta of the species; its sort is unchecked against measurements", "r²SCAN": -0.57, "RPBE": -0.56, "PBEsol": -0.55}, {"member": "Ta(NMe2)5", "note": "2p3/2 of surface Ni bonded to 4 Si, and to N of the species; its sort is unchecked against measurements", "r²SCAN": -0.8, "RPBE": -0.78, "PBEsol": -0.77}, {"member": "Ta(NtBu)(NEt2)3", "note": "2p3/2 of surface Ni bonded to 4 Si, and to N of the species; its sort is unchecked against measurements", "r²SCAN": -0.69, "RPBE": -0.67, "PBEsol": -0.66}], "agreement": {"margin": 0.1, "all methods": {"on_each_member's_sign": {"agree": 4, "disagree": 0}, "on_each_pair's_order": {"agree": 6, "disagree": 0}}, "RPBE against r²SCAN": {"on_each_member's_sign": {"agree": 4, "disagree": 0}, "on_each_pair's_order": {"agree": 6, "disagree": 0}, "mean_difference": 0.02, "mean_absolute_difference_as_percent_of_the_mean_size": 2.6, "mean_absolute_difference_in_changes_between_members_as_percent_of_their_mean_size": 4.1}, "PBEsol against r²SCAN": {"on_each_member's_sign": {"agree": 4, "disagree": 0}, "on_each_pair's_order": {"agree": 6, "disagree": 0}, "mean_difference": 0.0325, "mean_absolute_difference_as_percent_of_the_mean_size": 4.2, "mean_absolute_difference_in_changes_between_members_as_percent_of_their_mean_size": 6.2}}}, {"quantity": "N 1s binding energy from the Fermi level, in eV", "methods_and_checks": ["Plane-wave PAW DFT in VASP 6.6.1, as the difference of total energies with and without a core hole, corrected on a surface for the hole's periodic images. Each functional takes the same structure, which r²SCAN+rVV10 in our DFT code relaxed, mostly from a learned potential's proposal. Each element's binding energies are tied to one measured line, so the functionals' agreement on their size shows little, and it's their changes between members that test them. The runs have a frozen core, and on our test molecules r²SCAN's 2p shifts of Al, Si, P and S were on average 6 to 7% larger than all-electron PySCF's, by up to 0.6 eV, and some metals' were off by as large a share or more. A small shift whose initial- and final-state parts nearly cancel can be off by a larger one. A member with unlike atoms of an element gives the sort that its note names. Unless the quantity names an element, that atom can be of another element from one member to the next, as the one that binds comes first. Outside metals each face has its own zero, its vacuum level, so a change of binding energy between faces includes that of their potentials, and spectra wouldn't show it as it stands. Members can differ in their site and coverage, and their own records have the known errors."], "members": [{"member": "Ta(NMe2)5", "note": "1s of N in Ta(NMe2)5, bonded to 2 C and Ta, and to Si of the surface; its sort is unchecked against measurements", "r²SCAN": 399.98, "RPBE": 399.94, "PBEsol": 400.06}, {"member": "Ta(NtBu)(NEt2)3", "note": "1s of N in Ta(NtBu)(NEt2)3, bonded to 2 C and Ta, and to Si of the surface; its sort is unchecked against measurements", "r²SCAN": 399.25, "RPBE": 399.26, "PBEsol": 399.39}], "agreement": {"margin": 0.1, "all methods": {"on_each_member's_sign": {"agree": 2, "disagree": 0}, "on_each_pair's_order": {"agree": 1, "disagree": 0}}, "RPBE against r²SCAN": {"on_each_member's_sign": {"agree": 2, "disagree": 0}, "on_each_pair's_order": {"agree": 1, "disagree": 0}, "mean_difference": -0.015, "mean_absolute_difference_as_percent_of_the_mean_size": 0.0, "mean_absolute_difference_in_changes_between_members_as_percent_of_their_mean_size": 6.8}, "PBEsol against r²SCAN": {"on_each_member's_sign": {"agree": 2, "disagree": 0}, "on_each_pair's_order": {"agree": 1, "disagree": 0}, "mean_difference": 0.11, "mean_absolute_difference_as_percent_of_the_mean_size": 0.0, "mean_absolute_difference_in_changes_between_members_as_percent_of_their_mean_size": 8.2}}}, {"quantity": "C 1s binding energy from the Fermi level, in eV", "methods_and_checks": ["Plane-wave PAW DFT in VASP 6.6.1, as the difference of total energies with and without a core hole, corrected on a surface for the hole's periodic images. Each functional takes the same structure, which r²SCAN+rVV10 in our DFT code relaxed, mostly from a learned potential's proposal. Each element's binding energies are tied to one measured line, so the functionals' agreement on their size shows little, and it's their changes between members that test them. The runs have a frozen core, and on our test molecules r²SCAN's 2p shifts of Al, Si, P and S were on average 6 to 7% larger than all-electron PySCF's, by up to 0.6 eV, and some metals' were off by as large a share or more. A small shift whose initial- and final-state parts nearly cancel can be off by a larger one. A member with unlike atoms of an element gives the sort that its note names. Unless the quantity names an element, that atom can be of another element from one member to the next, as the one that binds comes first. Outside metals each face has its own zero, its vacuum level, so a change of binding energy between faces includes that of their potentials, and spectra wouldn't show it as it stands. Members can differ in their site and coverage, and their own records have the known errors."], "members": [{"member": "Ta(NMe2)5", "note": "1s of C in Ta(NMe2)5, bonded to 3 H and N; the mean of 2 at 285.60 and 8 at 286.88 in r²SCAN; its own record has a doubt; its sort is unchecked against measurements. With a hole in every cell the work function is under 2 eV, so the species probably draws too many electrons.", "r²SCAN": 286.62, "RPBE": 286.53, "PBEsol": 286.53}, {"member": "Ta(NtBu)(NEt2)3", "note": "1s of C in Ta(NtBu)(NEt2)3, bonded to 2 H, N and C; its sort is unchecked against measurements", "r²SCAN": 286.28, "RPBE": 286.29, "PBEsol": 286.26}], "agreement": {"margin": 0.1, "all methods": {"on_each_member's_sign": {"agree": 2, "disagree": 0}, "on_each_pair's_order": {"agree": 1, "disagree": 0}}, "RPBE against r²SCAN": {"on_each_member's_sign": {"agree": 2, "disagree": 0}, "on_each_pair's_order": {"agree": 1, "disagree": 0}, "mean_difference": -0.04, "mean_absolute_difference_as_percent_of_the_mean_size": 0.0, "mean_absolute_difference_in_changes_between_members_as_percent_of_their_mean_size": 29.4}, "PBEsol against r²SCAN": {"on_each_member's_sign": {"agree": 2, "disagree": 0}, "on_each_pair's_order": {"agree": 1, "disagree": 0}, "mean_difference": -0.055, "mean_absolute_difference_as_percent_of_the_mean_size": 0.0, "mean_absolute_difference_in_changes_between_members_as_percent_of_their_mean_size": 20.6}}}]}